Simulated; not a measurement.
{"formula": "FrUCl6", "space_group": "R-3m", "property": "effective masses", "method": {"name": "r²SCAN+U without spin–orbit coupling or phonons, as the bare bands' conductivity masses, averaged over each edge's carriers at 300 K", "program": "The DFT code and BoltzTraP2 26.3.1"}, "notes": ["A carrier's mass is the harmonic mean over directions.", "The distance to the next band is the least at one k-point, among the states within 0.1 eV of the edge.", "The masses are averaged over magnetic domains.", "The moments are held in their order, which a real crystal may have lost at 300 K. Another order, even of nearly the same energy, can halve or double a heavy mass.", "Values are capped at 50 mₑ. A heavier mass is only rough, and the interpolation's noise can make it far too light.", "These masses can depend strongly on the U, and with the same U two codes differed by a quarter in one of our tests. Real carriers in such a crystal may hop as small polarons, which are left out.", "In reality an actinide's 5f bands are much changed by spin–orbit coupling and by correlation, which are left out, so the figures for any edge that is made of them are only a rough guide.", "The remaining notes are on the crystal's structure and ground state.", "Nearly all the compounds of Fr from which the hull is built are copies of like elements' compounds, so a missing competing phase is likelier than usual.", "The ground state's moments on uranium are the spins alone, without the orbital moments that spin–orbit coupling brings. The real moments on uranium, and their order, may be quite different, or they may vanish.", "In our tests on UO₂, CeO₂ and CeF₃, the gap in r²SCAN+U was about 1 to 3 eV too narrow (against the measured gaps in Chen and Kaltsoyannis, J. Phys. Chem. C 126, 11426, 2022; Lukens et al., Chemical Science, 2023; and Itoh et al., Journal of Luminescence, 2009).", "With spin–orbit coupling a gap in r²SCAN+U is usually too narrow, so it needn't be nearer the real one than the gap without.", "r²SCAN+U can choose the wrong magnetic order, or give one to a crystal that really has none."], "caution": "Some of these results are doubtful; see the notes after them.", "values": {"electron_mass_mₑ": 9.2, "electron_masses_by_direction_mₑ": {"in the ab plane": 12, "along c": 6.0}, "electron_density_of_states_mass_mₑ": 11, "effective_density_of_conduction_states_at_300_K_per_cm3": 9.6e+20, "distance_to_the_next_conduction_band_of_its_spin_eV": 0.0, "hole_mass_mₑ": "over 50", "hole_masses_by_direction_mₑ": {"in the ab plane": "over 50", "along c": "over 50"}, "hole_density_of_states_mass_mₑ": 26, "effective_density_of_valence_states_at_300_K_per_cm3": 3.3e+21, "distance_to_the_next_valence_band_of_its_spin_eV": 0.04}, "structure": {"cell": {"a": 10.117, "c": 9.413}, "sites": [["Fr", "3a", 0, 0, 0], ["U", "3b", 0, 0, 0.5], ["Cl", "18h", 0.1169, 0.8831, 0.6584]], "relaxed_in": "r²SCAN+U (U = 1 eV on uranium)", "starting_structure": "a guess, made by putting other elements into another crystal's structure, with its cell estimated from like compounds, by learned potentials and a fit to DFT's volumes"}, "ground_state": {"method": "r²SCAN+U", "program": "dft", "energy_above_hull_meV_per_atom": 0, "magnetic_order": "antiferromagnetic", "kind_of_order_is_decided_in_this_method": false}, "notes_on_the_results": {"notes": ["Holes: 340 mₑ in the ab plane and 740 along c, with a harmonic mean of 420. Their density-of-states mass, with all bands and valleys, is 25.9 mₑ. At the edge's own wavevector, the next band of its spin lies 0.04 eV lower. Among the states within 0.1 eV of the edge, that vertical distance is no smaller.", "HSE06 puts a band edge in another valley, so the masses may differ from these.", "The magnetic cell is twice as large as the crystal's primitive cell. That folds the bands, so the next band can be the same one, brought from another wavevector.", "The remaining notes are on the crystal's structure and ground state.", "The magnetic order is undecided, since the lowest states are too close to rank with confidence.", "The gap depends on the order: in r²SCAN+U and on the same k-points, another state, with a net moment of 1.0 μB per formula unit, has a gap that is 0.05 eV narrower."], "on_the_method": {"known_error": "We have no test on magnets or on bands as narrow as its electrons' and holes', whose masses depend strongly on the functional and the U, and whose real carriers often hop as small polarons."}}, "run_times": {"this_property": ["r²SCAN+U single point with band energies, 6 runs (16 atoms, 80 k-points, spin-polarised): from 29 s (bands at 2 k-points) to 2.5 min (bands at 320 k-points) on 16 vCPUs (AMD EPYC), summing to 8.6 min.", "BoltzTraP2, band interpolation and Boltzmann transport (16 atoms, 30 bands, 283 irreducible k-points): 8 s on 4 vCPUs (AMD EPYC).", "Together these used 2.3 vCPU-hours."]}}